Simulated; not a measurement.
{"formula": "Hf6FeIn2", "space_group": "P-62m", "property": "Bader charges", "method": {"name": "r²SCAN, with Bader's analysis of the density", "program": "our DFT code", "known_error": "In our tests on over 100 crystals, our DFT code's and VASP's mean charges of an element differed by 0.01 e in the median, and by about 0.3 e at most, in perchlorates, where our DFT code's match a calculation with all the electrons."}, "notes": ["Sites are numbered by element in the order of the structure's list, and are given only where an element's atoms differ by 0.05 e or more.", "A Bader charge is not an oxidation state: in a salt it's usually smaller, and in an alloy it also counts how the atoms share the space.", "Our own script averages the atoms' charges, and gives any maximum of the density on a bond between two like atoms of a non-metal or metalloid to those atoms.", "Electrons between the atoms, as in an electride, count as an atom's unless the density has a maximum there.", "The values leave out spin–orbit coupling.", "The remaining notes are on the crystal's structure and ground state.", "r²SCAN puts the magnetic metals Cr, Fe and Co too low in energy beside many of their compounds, so one that has been made can seem unstable, most of all where that element is among its competing phases.", "r²SCAN can give a metal moments that are too large, or that the real one lacks, and can choose the wrong order."], "values": {"mean_charges_e": {"Hf": 0.87, "Fe": -2.25, "In": -1.48}, "charges_of_unlike_sites_e": {"Hf1": 0.83, "Hf2": 0.91}, "mean_basin_volumes_Å3": {"Hf": 18.5, "Fe": 21.1, "In": 27.7}}, "structure": {"cell": {"a": 8.038, "c": 3.354}, "sites": [["Hf", "3f", 0.3794, 0, 0], ["Hf", "3g", 0.7569, 0, 0.5], ["Fe", "1a", 0, 0, 0], ["In", "2d", "1/3", "2/3", 0.5]], "relaxed_in": "r²SCAN", "starting_structure": "a calculated one from the Alexandria database"}, "ground_state": {"method": "r²SCAN", "program": "our DFT code", "energy_above_hull_meV_per_atom": 16, "magnetic_order": "antiferromagnetic"}, "run_times": {"this_property": ["Our DFT code, r²SCAN single point with Bader charges (18 atoms, 270 k-points, spin-polarised): 3.3 min on 16 vCPUs (AMD EPYC)."]}}